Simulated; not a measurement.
{"formula": "Pb8MnSi6O21", "space_group": "R-3c", "property": "refractive index and optical absorption", "method": {"name": "r²SCAN+U by independent particles, moved to HSE06's gap, without excitons, local fields, phonons or spin–orbit coupling", "program": "dft", "known_error": "We have no test on magnets, and in our tests on 54 other crystals with direct gaps over 1.2 eV, it missed the refractive index measured below the gap by 3% on average."}, "notes": ["In a magnet one shift for all transitions is crude, and those within an ion's own shell, which colour many such crystals, are missing. If p, d or f levels of Pb form a band edge, spin–orbit coupling mixes them, which can brighten a weak or forbidden transition, though not one that parity forbids.", "Spin–orbit coupling, which is left out, narrows the band gap by an estimated 0.06 eV, and may move the onsets by as much.", "The onsets share the error of HSE06's gap. In our tests on 44 magnetic insulators of 3d metals, HSE06 missed the measured gap, mostly an edge of absorption, by 0.7 eV on average, and was usually too wide.", "The remaining notes are on the crystal's structure and ground state.", "In our tests on oxides of divalent Mn or Ni, the gap in r²SCAN with a U was mostly too narrow, by up to 1.8 eV.", "r²SCAN+U can choose the wrong magnetic order, or give one to a crystal that really has none."], "caution": "The crystal's structure or ground state is in some doubt; see the notes after the results.", "values": {"refractive_index_at_long_wavelengths": 1.98, "electronic_permittivity": 3.93, "refractive_index_at_589_nm": 2.03, "refractive_index_at_589_nm_by_polarisation": {"across c": 2.04, "along c": 2.02}, "birefringence_at_long_wavelengths": 0.019, "birefringence_at_589_nm": 0.023, "abbe_number": 28, "onset_of_direct_absorption_at_1_per_μm_eV": 4.51, "onset_above_band_gap_eV": 0.74, "onset_of_direct_absorption_at_10_per_μm_eV": 5.2, "direct_absorption_at_589_nm_per_μm": 0, "efficiency_of_an_ideal_solar_cell_0.5_μm_thick_by_direct_absorption_percent": 0.0}, "structure": {"cell": {"a": 9.843, "c": 38.44}, "sites": [["Pb", "12c", 0, 0, 0.1628], ["Pb", "36f", 0.0211, 0.2573, 0.4604], ["Mn", "6a", 0, 0, 0.25], ["Si", "36f", -0.004, 0.398, 0.9511], ["O", "18e", 0.387, 0, 0.25], ["O", "36f", -0.047, 0.3786, 0.1823], ["O", "36f", 0.0394, 0.186, 0.2121], ["O", "36f", 0.0613, 0.4767, 0.057]], "relaxed_in": "r²SCAN+U (U = 1.7 eV on Mn)", "starting_structure": "a calculated one from the Materials Project"}, "ground_state": {"method": "r²SCAN+U", "program": "dft", "energy_above_hull_meV_per_atom": 0, "magnetic_order": "ferromagnetic", "kind_of_order_is_decided_in_this_method": false}, "notes_on_the_results": {"notes": ["Every transition is moved up by 0.76 eV, which makes the least direct gap 3.82 eV, as in HSE06. The band gap in HSE06 is 3.76 eV, and without phonons nothing is absorbed between the two.", "The transition across r²SCAN+U's least direct gap, at Γ, is forbidden or nearly so: its Kane energy 2|p|²/m is under 0.01 eV. The first transition at that point whose mean Kane energy is 1 eV or more lies 1.17 eV higher.", "Direct absorption that is under 1 per μm, but can still matter in a thick piece, begins at the least direct gap of 3.82 eV.", "The polarisations' onsets lie close together: their spread, from where one reaches 1 per μm to where all do, is 0.05 eV.", "Up to 11 eV, the mean ε₂, smoothed by 0.1 eV, has peaks of 4.9 at 6.1 eV and 5.4 at 7.1 eV.", "The remaining notes are on the crystal's structure and ground state.", "The crystal's relaxation moved far from the starting structure.", "The magnetic order is undecided, since the lowest states are too close to rank with confidence. The spins lie 8.6 Å or more apart and hardly couple, so they would be paramagnetic at all but the lowest temperatures.", "The gap depends on the order: in r²SCAN+U and on the same k-points, another state, with opposed spins and no net moment, has a gap that is 0.06 eV wider."]}, "run_times": {"this_property": ["HSE06 single point with band energies (72 atoms, 4 k-points, bands at 2 k-points, spin-polarised): 2.0 min on 32 vCPUs (Intel Xeon).", "r²SCAN+U single point with independent-particle optics (72 atoms, 49 k-points, 516 bands, k·p interpolation between the k-points, spin-polarised): 2.4 min on 16 vCPUs (AMD EPYC).", "r²SCAN+U single point with independent-particle optics (72 atoms, 49 k-points, 1 k-point for the optics, 124 empty bands, spin-polarised): 89 s on 16 vCPUs (AMD EPYC).", "Together these used 2.1 vCPU-hours."]}}